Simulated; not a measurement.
{"series": "Loss of NEt2 from Hf(NEt2)Z3 as a radical, in the gas", "what_changes": "the ligand Z, which stays", "about": "These values are gathered from the members' own records, and the series may have further members that aren't given here. A pair of members is compared in the methods that have both. The methods disagree on it if two put it in opposite orders, each by more than any stated margin, and it's otherwise too close to tell if one is within that margin. Signs are counted likewise. A percentage is null where the mean size is within the margin. Agreement between methods doesn't show that they're right.", "quantities": [{"quantity": "the reaction's enthalpy at 298 K, in kJ/mol", "methods_and_checks": ["Single points, in Gaussian bases, on PBE0-D3(BJ) structures, with shared vibrational and spin–orbit terms. CCSD(T) is in a triple-zeta basis, with MP2's correction to quadruple zeta. A member may never have been made. The check that follows covers only the members that are marked as within it. On 30 measured transition metals' bond enthalpies (nearly all to F, Cl or methyl, and none of them to Zr or Hf), ωB97M-V is off by a mean of 18 kJ/mol (4.8%), and passes the marks that were set beforehand."], "members": [{"member": "HfCl3(NEt2) (Z = Cl)", "ωB97M-V": 398.1, "PBE0-D3(BJ)": 387.8, "r²SCAN-D4": 379.5, "ωB97M(2)": 410.4, "CCSD(T)": 411.4}, {"member": "Hf(NMe2)3(NEt2) (Z = NMe2, dimethylamido)", "ωB97M-V": 395.3, "PBE0-D3(BJ)": 373.2, "r²SCAN-D4": 361.4, "ωB97M(2)": 399.5, "CCSD(T)": 398.6}, {"member": "Hf(NEt2)4 (Z = NEt2, diethylamido)", "ωB97M-V": 398.0, "PBE0-D3(BJ)": 375.1, "r²SCAN-D4": 360.0, "ωB97M(2)": 397.2}, {"member": "Hf(NEt2)(OMe)3 (Z = OMe, methoxo)", "ωB97M-V": 372.2, "PBE0-D3(BJ)": 354.3, "r²SCAN-D4": 344.1, "ωB97M(2)": 375.9, "CCSD(T)": 378.4}], "agreement": {"margin": 4.0, "all methods": {"on_each_member's_sign": {"agree": 4, "disagree": 0}, "on_each_pair's_order": {"agree": 3, "disagree": 0, "too_close_to_tell": 3}}, "PBE0-D3(BJ) against ωB97M-V": {"on_each_member's_sign": {"agree": 4, "disagree": 0}, "on_each_pair's_order": {"agree": 3, "disagree": 0, "too_close_to_tell": 3}, "mean_difference": -18.3, "mean_absolute_difference_as_percent_of_the_mean_size": 4.7, "mean_absolute_difference_in_changes_between_members_as_percent_of_their_mean_size": 52.2}, "r²SCAN-D4 against ωB97M-V": {"on_each_member's_sign": {"agree": 4, "disagree": 0}, "on_each_pair's_order": {"agree": 3, "disagree": 0, "too_close_to_tell": 3}, "mean_difference": -29.7, "mean_absolute_difference_as_percent_of_the_mean_size": 7.6, "mean_absolute_difference_in_changes_between_members_as_percent_of_their_mean_size": 79.6}, "ωB97M(2) against ωB97M-V": {"on_each_member's_sign": {"agree": 4, "disagree": 0}, "on_each_pair's_order": {"agree": 3, "disagree": 0, "too_close_to_tell": 3}, "mean_difference": 4.85, "mean_absolute_difference_as_percent_of_the_mean_size": 1.3, "mean_absolute_difference_in_changes_between_members_as_percent_of_their_mean_size": 49.5}, "CCSD(T) against ωB97M-V": {"on_each_member's_sign": {"agree": 3, "disagree": 0}, "on_each_pair's_order": {"agree": 2, "disagree": 0, "too_close_to_tell": 1}, "mean_difference": 7.6, "mean_absolute_difference_as_percent_of_the_mean_size": 2.0, "mean_absolute_difference_in_changes_between_members_as_percent_of_their_mean_size": 38.6}}}, {"quantity": "the length of the bond that breaks, in Å", "methods_and_checks": ["Relaxed in PBE0-D3(BJ), in the DFT code. On 33 measured gas-phase bond lengths, PBE0-D3(BJ) is off by a mean of 0.009 Å (0.5%), and passes the marks that were set beforehand."], "members": [{"member": "HfCl3(NEt2) (Z = Cl)", "PBE0-D3(BJ)": 1.965}, {"member": "Hf(NMe2)3(NEt2) (Z = NMe2, dimethylamido)", "PBE0-D3(BJ)": 2.038}, {"member": "Hf(NEt2)4 (Z = NEt2, diethylamido)", "PBE0-D3(BJ)": 2.05}, {"member": "Hf(NEt2)(OMe)3 (Z = OMe, methoxo)", "PBE0-D3(BJ)": 2.045}]}]}